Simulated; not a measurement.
{"formula": "KInP2S7", "space_group": "C2", "property": "spin–orbit splittings at the band edges", "method": {"name": "r²SCAN with spin–orbit coupling", "program": "dft", "known_error": "In our tests on 11 semiconductors with no atom heavier than tellurium, r²SCAN's split-off energies were typically 5% under the measured ones (in Carrier and Wei, arXiv:cond-mat/0403409), while its gaps are usually too narrow, and its spin splittings have had only one test against measurement (Sakano et al., arXiv:1205.3005)."}, "notes": ["The bands, and so the gap, were made self-consistent with spin–orbit coupling, with no atom moved.", "The remaining notes are on the crystal's structure and ground state.", "The gap in r²SCAN is typically 20 to 30% too narrow, by our tests."], "values": {"r²SCAN_gap_without_the_coupling_eV": 2.52, "r²SCAN_gap_with_the_coupling_eV": 2.52, "valence_top_at": "Γ", "conduction_bottom_at": "Γ", "valence_spin_splitting_meV": 0, "valence_spin_splitting_coefficient_α_eV_Å": "under 0.05", "conduction_spin_splitting_meV": 0, "conduction_spin_splitting_coefficient_α_eV_Å": "under 0.05"}, "structure": {"cell": {"a": 8.796, "b": 10.097, "c": 6.415, "beta": 98.08}, "sites": [["K", "2a", 0, 0, 0], ["In", "2b", 0, 0.5846, 0.5], ["P", "4c", 0.2003, 0.2471, 0.586], ["S", "2b", 0, 0.1257, 0.5], ["S", "4c", 0.1493, 0.4095, 0.748], ["S", "4c", 0.1726, 0.6248, 0.2072], ["S", "4c", 0.197, 0.772, 0.6721]], "relaxed_in": "r²SCAN", "starting_structure": "a measured one from the Crystallography Open Database"}, "ground_state": {"method": "r²SCAN", "program": "dft", "energy_above_hull_meV_per_atom": 0, "magnetic_order": "none"}, "notes_on_the_results": {"notes": ["Without the coupling, neither edge is a threefold level that lies clear of the other bands, so no split-off energy is given.", "Spins at the valence edge: the band's two branches lie within 1 meV of each other. Near Γ they have no splitting that is linear in k, or one with a coefficient under 0.05 eV Å. The fit gives about 0.039, which is too small to be resolved here.", "Spins at the conduction edge: the band's two branches lie within 1 meV of each other. Near Γ they have no splitting that is linear in k, or one with a coefficient under 0.05 eV Å. The fit gives about 0.021, which is too small to be resolved here."]}, "run_times": {"this_property": ["r²SCAN+SOC single point with band energies (11 atoms, 36 k-points, with a search for the band edges over many further k-points): 41 s on 16 vCPUs (AMD EPYC)."]}}